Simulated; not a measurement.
{"series": "Hf0.25Zr0.75O2 with 2n Ga on cation sites and n anion vacancies, in a cell of 32 formula units, stress-free", "what_changes": "the number n", "about": "These values are gathered from the members' own records, and the series may have further members that aren't given here. A pair of members is compared in the methods that have both. The methods disagree on it if two put it in opposite orders, each by more than any stated margin, and it's otherwise too close to tell if one is within that margin. Signs are counted likewise. A percentage is null where the mean size is within the margin. Agreement between methods doesn't show that they're right.", "quantities": [{"quantity": "the monoclinic (P2₁/c) phase's energy over the polar phase's, in meV per formula unit", "methods_and_checks": ["DFT, from structures that the learned potential PET-MAD proposed. Each semilocal functional has its own relaxations, and any other method is a single point on those of r²SCAN+rVV10. The nearest checks against measurements follow, for r²SCAN+rVV10. The tetragonal phase's energy over the monoclinic's at 0 K, against the heats of that change in hot HfO2 and ZrO2: 28% too high on 2 values (mark 30%); the change is 98% off. This missed our marks. Whether the dopants with which one lab found a high remanent polarisation (Y, La, Sr, Ba, Nd, Sm and Er) favour polar over monoclinic HfO2, at 6.25%, more than those with a low one (Al, Ga, In, Mg, Co and Ni): 42 of 42 pairs go the right way. This met our marks. The order within either group wasn't tested. Which way HfO2's phases move with more Y, Sr, Ba, Mg or Ce, against experiment: 5 of 6 go the right way. This met our marks. The wrong one is Mg's."], "members": [{"member": "n = 0 (Zr24Hf8O64)", "r²SCAN+rVV10": -36.4, "r²SCAN": -52.9, "PBEsol": -54.5, "LDA": -41.7, "HSE06": -63.9}, {"member": "n = 1 (Zr23Hf7Ga2O63)", "r²SCAN+rVV10": -31.5, "r²SCAN": -47.8, "PBEsol": -48.7, "LDA": -34.7, "HSE06": -60.6}, {"member": "n = 2 (Zr21Hf7Ga4O62)", "note": "Its own record lists a doubt. The cell that is listed as the polar phase is strongly distorted, and lies 27% of the way to the tetragonal phase.", "r²SCAN": -45.1, "PBEsol": -47.1, "LDA": -36.4, "HSE06": -56.9}]}, {"quantity": "the tetragonal (P4₂/nmc) phase's energy over the polar phase's, in meV per formula unit", "methods_and_checks": ["DFT, from structures that the learned potential PET-MAD proposed. Each semilocal functional has its own relaxations, and any other method is a single point on those of r²SCAN+rVV10. The nearest checks against measurements follow, for r²SCAN+rVV10. The tetragonal phase's energy over the monoclinic's at 0 K, against the heats of that change in hot HfO2 and ZrO2: 28% too high on 2 values (mark 30%); the change is 98% off. This missed our marks. Whether the dopants with which one lab found a high remanent polarisation (Y, La, Sr, Ba, Nd, Sm and Er) favour polar over monoclinic HfO2, at 6.25%, more than those with a low one (Al, Ga, In, Mg, Co and Ni): 42 of 42 pairs go the right way. This met our marks. The order within either group wasn't tested. Which way HfO2's phases move with more Y, Sr, Ba, Mg or Ce, against experiment: 5 of 6 go the right way. This met our marks. The wrong one is Mg's."], "members": [{"member": "n = 0 (Zr24Hf8O64)", "r²SCAN+rVV10": 40.3, "r²SCAN": 43.3, "PBEsol": 38.2, "LDA": 24.6, "HSE06": 42.8}, {"member": "n = 1 (Zr23Hf7Ga2O63)", "r²SCAN+rVV10": 2.4, "r²SCAN": 6.3, "PBEsol": 3.2, "LDA": -10.7, "HSE06": 7.7}, {"member": "n = 2 (Zr21Hf7Ga4O62)", "note": "Its own record lists a doubt. The cell that is listed as the polar phase is strongly distorted, and lies 27% of the way to the tetragonal phase. The cell that is listed as tetragonal is so only on average. It has distorted with the cell's own period, and only 43% of the Hf and Zr that could have eight bonds keep them. An undistorted tetragonal phase would lie higher.", "r²SCAN": -31.4, "PBEsol": -34.4, "LDA": -46.3, "HSE06": -29.7}]}, {"quantity": "the polar phase's gap, in eV", "methods_and_checks": ["DFT, from structures that the learned potential PET-MAD proposed. Each semilocal functional has its own relaxations, and any other method is a single point on those of r²SCAN+rVV10. The gap counts a defect's level. The nearest checks against measurements follow. The HSE06 gap, against a film of Hf0.5Zr0.5O2: 6% too high on 1 value (mark 10%). This met our marks."], "members": [{"member": "n = 0 (Zr24Hf8O64)", "r²SCAN+rVV10": 4.49, "r²SCAN": 4.48, "PBEsol": 3.95, "LDA": 3.97, "HSE06": 5.62}, {"member": "n = 1 (Zr23Hf7Ga2O63)", "r²SCAN+rVV10": 4.02, "r²SCAN": 4.04, "PBEsol": 3.57, "LDA": 3.59, "HSE06": 5.14}, {"member": "n = 2 (Zr21Hf7Ga4O62)", "note": "Its own record lists a doubt. The cell that is listed as the polar phase is strongly distorted, and lies 27% of the way to the tetragonal phase.", "r²SCAN+rVV10": 4.3, "r²SCAN": 4.32, "PBEsol": 3.77, "LDA": 3.8, "HSE06": 5.43}], "agreement": {"margin": 0.03, "all methods": {"on_each_member's_sign": {"agree": 3, "disagree": 0}, "on_each_pair's_order": {"agree": 3, "disagree": 0}}, "r²SCAN against r²SCAN+rVV10": {"on_each_member's_sign": {"agree": 3, "disagree": 0}, "on_each_pair's_order": {"agree": 3, "disagree": 0}, "mean_difference": 0.01, "mean_absolute_difference_as_percent_of_the_mean_size": 0.4, "mean_absolute_difference_in_changes_between_members_as_percent_of_their_mean_size": 6.4}, "PBEsol against r²SCAN+rVV10": {"on_each_member's_sign": {"agree": 3, "disagree": 0}, "on_each_pair's_order": {"agree": 3, "disagree": 0}, "mean_difference": -0.507, "mean_absolute_difference_as_percent_of_the_mean_size": 11.9, "mean_absolute_difference_in_changes_between_members_as_percent_of_their_mean_size": 19.1}, "LDA against r²SCAN+rVV10": {"on_each_member's_sign": {"agree": 3, "disagree": 0}, "on_each_pair's_order": {"agree": 3, "disagree": 0}, "mean_difference": -0.483, "mean_absolute_difference_as_percent_of_the_mean_size": 11.3, "mean_absolute_difference_in_changes_between_members_as_percent_of_their_mean_size": 19.1}, "HSE06 against r²SCAN+rVV10": {"on_each_member's_sign": {"agree": 3, "disagree": 0}, "on_each_pair's_order": {"agree": 3, "disagree": 0}, "mean_difference": 1.13, "mean_absolute_difference_as_percent_of_the_mean_size": 26.4, "mean_absolute_difference_in_changes_between_members_as_percent_of_their_mean_size": 2.1}}}, {"quantity": "the barrier to uniform reversal across the cation planes, in meV per formula unit", "methods_and_checks": ["DFT, from structures that the learned potential PET-MAD proposed. Each semilocal functional has its own relaxations, and any other method is a single point on those of r²SCAN+rVV10. A barrier is its top over the starting state, so it leaves out the larger climb from any lower structure on the way. Barriers have no measured values. The nearest checks against measurements follow, for r²SCAN+rVV10. The steepest slope of a uniform reversal's energy against its polarisation, on the route where it's least, against the coercive fields along c of (111) HfO2 films with Ce, Y or Zr: 7.7 times as large on 5 values (mark 50%). This missed our marks. Films switch by nuclei and moving walls."], "members": [{"member": "n = 0 (Zr24Hf8O64)", "r²SCAN+rVV10": 138.6, "r²SCAN": 152.0, "PBEsol": 143.6, "LDA": 139.5, "HSE06": 172.6}, {"member": "n = 1 (Zr23Hf7Ga2O63)", "r²SCAN+rVV10": 130.4, "r²SCAN": 143.7, "PBEsol": 132.0, "LDA": 127.9, "HSE06": 162.4}, {"member": "n = 2 (Zr21Hf7Ga4O62)", "note": "Its own record lists a doubt. The cell that is listed as the polar phase is strongly distorted, and lies 27% of the way to the tetragonal phase. On the route across the cation planes, in r²SCAN+rVV10, r²SCAN, PBEsol and LDA, an atom ends on another site than its own, as when it fills a vacancy. That hop is part of the route's energies and of the charge that it moves.", "r²SCAN": 152.2, "PBEsol": 137.0, "LDA": 133.3, "HSE06": 169.9}]}, {"quantity": "the barrier on the lowest free path found, in meV per formula unit", "methods_and_checks": ["DFT, from structures that the learned potential PET-MAD proposed. Each semilocal functional has its own relaxations, and any other method is a single point on those of r²SCAN+rVV10. A barrier is its top over the starting state, so it leaves out the larger climb from any lower structure on the way. On a free path the rows of atoms needn't reverse in step, so its barrier depends on the cell's size. The main method is r²SCAN+rVV10. The other methods have only the saddle that is highest in the main one. Barriers have no measured values. The nearest checks against measurements follow, for r²SCAN+rVV10. The steepest slope of a uniform reversal's energy against its polarisation, on the route where it's least, against the coercive fields along c of (111) HfO2 films with Ce, Y or Zr: 7.7 times as large on 5 values (mark 50%). This missed our marks. Films switch by nuclei and moving walls."], "members": [{"member": "n = 0 (Zr24Hf8O64)", "note": "Its rows are in step at its top.", "r²SCAN+rVV10": 51.1, "r²SCAN": 50.1, "PBEsol": 49.3, "LDA": 45.7, "HSE06": 49.4}, {"member": "n = 1 (Zr23Hf7Ga2O63)", "note": "Not every route had a reversed state to search towards.", "r²SCAN+rVV10": 27.3, "r²SCAN": 25.1, "PBEsol": 26.8, "LDA": 29.1, "HSE06": 23.8}, {"member": "n = 2 (Zr21Hf7Ga4O62)", "note": "Not every route had a reversed state to search towards. The free path began as the route across the cation planes. Its own record lists a doubt. The cell that is listed as the polar phase is strongly distorted, and lies 27% of the way to the tetragonal phase. On the route across the cation planes, in r²SCAN+rVV10, r²SCAN, PBEsol and LDA, an atom ends on another site than its own, as when it fills a vacancy. That hop is part of the route's energies and of the charge that it moves.", "r²SCAN": 75.1, "PBEsol": 65.6, "LDA": 61.3, "HSE06": 81.3}]}, {"quantity": "the polarisation that reverses across the cation planes, in μC/cm²", "methods_and_checks": ["DFT, from structures that the learned potential PET-MAD proposed. Each semilocal functional has its own relaxations, and any other method is a single point on those of r²SCAN+rVV10. The nearest checks against measurements follow, for r²SCAN+rVV10. The polarisation by the tetragonal route, against spontaneous ones inferred from Y-doped HfO2 films: 12% off on 3 values (mark 20%). This met our marks. That polarisation, against √3 times the remanent one of (111) HfO2 films with Ce, Y or Zr: 2.1 times as large on 5 values (mark 20%); the changes are 46% off; 2 of 2 go the right way. This missed our marks. A remanent value counts only the part of a film that is polar and switches."], "members": [{"member": "n = 0 (Zr24Hf8O64)", "r²SCAN+rVV10": 66.9, "r²SCAN": 68.2, "PBEsol": 66.6, "LDA": 66.4}, {"member": "n = 1 (Zr23Hf7Ga2O63)", "r²SCAN+rVV10": 71.8, "r²SCAN": 73.2, "PBEsol": 70.8, "LDA": 71.2}, {"member": "n = 2 (Zr21Hf7Ga4O62)", "note": "Its own record lists a doubt. The cell that is listed as the polar phase is strongly distorted, and lies 27% of the way to the tetragonal phase. On the route across the cation planes, in r²SCAN+rVV10, r²SCAN, PBEsol and LDA, an atom ends on another site than its own, as when it fills a vacancy. That hop is part of the route's energies and of the charge that it moves.", "r²SCAN": 78.0, "PBEsol": 76.2, "LDA": 76.7}]}]}